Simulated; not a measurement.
{"material": "amorphous SiO₂/largely crystalline HfO₂ with an oxide layer of 50% B and 50% Ca, at 10.9×10¹⁴ cations/cm²", "family": "thinner and thicker dipole layers between amorphous silica and largely crystalline hafnia", "design": {"dopant": "B", "codopant": "Ca", "share": 50, "cations": 12}, "added_cations_1e14_per_cm2": {"B": 5.44, "Ca": 5.44}, "method": "Learned potentials made this structure. NEP89 quenched the two films, and PET-MAD relaxed them, and then, with every mass set to 25 u, melted the middle of the stack at 5000 K, held it at 3200 K for 4.5 ps, cooled it to 1400 K in 9 ps and then to 100 K, and relaxed it. r²SCAN at 500 eV (PAW, Γ point, dipole correction) then relaxed it for up to 12 steps, towards 0.12 eV/Å. Atoms tagged 0 stayed where the potentials put them, and those tagged 2 moved as one body. The undoped stacks' and crystalline oxides' values were calculated beforehand in the DFT code, with the same PAW files. A threshold shift is the vacuum step of a blank, which is the same stack with a layer of HfO₂, less this stack's. The blank's layer has as many cations as this one. What HSE06 adds to the blank is taken from a blank with eight. No cell was tested for whether bonds still join the silica to the hafnia.", "check_against_measurements": "At this dose the method failed its check. With La, Al and Y, mean shifts from the blank were 0.37 V off, where predicting no shift gives 0.29, though the three came out in the measured order. From the stack with no layer, which wasn't the check's zero, they were 0.20 V off. The measured values were interpolated or scaled from other doses, and the other elements and quantities are unchecked at this one. No measured shift was compared for B. No measured shift was compared for Ca.", "limits": "There is no silicon channel, gate metal or fixed charge, and the layer was put at the interface by hand. The potentials have no explicit long-range electrostatics. PET-MAD's energies favour large dipoles more than r²SCAN's do, so it probably exaggerates differences between layers. The slab's free faces can set its gap. The melt's height is fixed by an assumed volume for each oxide, which the added thickness mostly repeats.", "note": "This is one small glass. Its step scatters from glass to glass by 0.6 to 1.2 V, depending on the layer, so only the mean of many is a prediction. A state's shares are as the DFT code divides it among the atoms, and another division would give other shares.", "zero_of_the_shifts": "The blank only adds HfO₂ to HfO₂, which should shift nothing, yet its vacuum step lies 0.41 ± 0.05 V from that of the stack with no layer, for an unknown cause. So the zero of these shifts is unsure by about that much, and those from the blank were mostly more negative than the measured ones.", "threshold_shift_of_all_cells_V": {"mean": -0.853, "standard_error": 0.074, "cells": 128, "mean_from_the_stack_with_no_layer": -0.443}, "r2SCAN": {"vacuum_step_hafnia_less_silica_eV": -1.753, "slab_gap_eV": 3.428, "highest_filled_state_shares": {"O": 0.95, "Si": 0.04, "Hf": 0.0, "B": 0.0, "Ca": 0.01}, "lowest_empty_state_shares": {"O": 0.4, "Si": 0.0, "Hf": 0.6, "B": 0.0, "Ca": 0.0}, "threshold_shift_V": -0.125, "largest_force_left_eV_per_angstrom": 0.785, "dopants": {"B": {"effective_coordination_number": 3.13, "oxygen_bond_angstrom": 1.386, "share_of_its_oxygens_on_Si": 0.22, "share_of_its_oxygens_on_Hf": 0.61}, "Ca": {"effective_coordination_number": 4.61, "oxygen_bond_angstrom": 2.306, "share_of_its_oxygens_on_Si": 0.56, "share_of_its_oxygens_on_Hf": 0.52}}, "Si_O_Si_bridges": 40, "oxygens_on_one_Si": 16, "O_O_bonds": 0}, "structure_from_the_learned_potentials": {"cell_angstrom": [10.5, 10.5, 30.0], "elements": "O O O O O O Si O O O O Si O Si O O O O O O Si Si O O O Si O O Si Si O O Si O O O Si Si O O O Si O Si O Si O O O O O Si Si Si O O Si Si O Si O Si O Si O O O Si O O O Si O O O Hf O O O Hf Hf Hf O O O Hf Hf O O O O O O O O O O O Hf O O Hf O Hf O Hf O O Hf Hf O O Hf O O Hf Hf Hf O O O O O Hf Hf Hf O O O O O O Hf O O O Hf Hf O O Hf Hf O O O B O B O Ca B O O O O O Ca O B O Ca Ca O B O Ca O O B O Ca", "tags": "100011010110110101000100011010111101001101001011100110001101101100100010121122221211212212122221111112212112212121122112222121111212211211122212111111111111111111111111111", "positions_angstrom": [[8.181, 2.448, 16.642], [0.661, 9.747, 8.326], [6.392, 0.08, 6.061], [7.056, 6.276, 7.951], [10.005, 0.814, 12.775], [6.654, 5.088, 10.128], [3.548, 4.322, 8.573], [2.12, 1.182, 12.936], [1.014, 5.761, 5.703], [2.377, 8.568, 10.202], [6.111, 1.127, 15.376], [2.032, 4.522, 6.002], [3.637, 7.038, 11.877], [6.556, 9.369, 10.111], [0.21, 8.219, 6.208], [8.362, 2.187, 9.616], [8.786, 9.761, 7.051], [4.058, 5.058, 9.914], [6.623, 9.384, 8.475], [3.448, 2.837, 9.22], [7.683, 5.137, 8.882], [3.692, 8.496, 11.185], [4.848, 4.446, 7.603], [6.923, 8.059, 6.125], [3.56, 4.6, 5.35], [10.407, 6.303, 9.735], [5.116, 4.851, 12.213], [0.083, 6.417, 8.114], [1.71, 9.908, 9.57], [8.781, 2.547, 8.075], [7.66, 8.483, 10.8], [2.494, 4.672, 12.414], [2.615, 10.223, 13.496], [3.601, 9.602, 12.364], [0.452, 0.403, 5.948], [0.848, 2.812, 11.391], [10.4, 6.648, 6.504], [6.131, 1.59, 6.628], [0.972, 5.156, 10.251], [4.006, 5.927, 16.574], [1.228, 3.154, 5.553], [1.071, 4.386, 11.664], [7.602, 1.926, 7.188], [0.953, 1.858, 6.514], [10.338, 7.493, 10.765], [5.069, 4.354, 5.997], [8.91, 5.633, 9.853], [5.062, 8.741, 10.405], [5.75, 2.806, 10.446], [2.431, 1.623, 7.123], [10.278, 2.245, 7.568], [0.792, 1.308, 11.983], [7.156, 1.944, 10.782], [3.51, 1.493, 8.316], [5.62, 2.829, 5.676], [5.017, 1.381, 7.782], [4.736, 4.703, 17.299], [5.337, 4.338, 10.69], [8.871, 6.285, 6.018], [3.759, 5.66, 12.669], [0.929, 0.204, 10.751], [7.275, 6.494, 6.359], [7.641, 2.435, 12.199], [9.412, 2.65, 17.66], [2.263, 4.556, 7.614], [8.531, 4.134, 7.943], [6.653, 0.414, 10.62], [10.399, 9.663, 6.88], [6.222, 5.468, 5.604], [3.064, 0.186, 9.125], [0.618, 7.304, 16.351], [7.186, 9.444, 6.94], [0.148, 9.888, 17.25], [4.012, 10.242, 24.638], [2.266, 9.801, 18.898], [9.167, 7.991, 20.595], [9.249, 2.596, 22.636], [7.509, 7.802, 24.592], [7.514, 10.245, 24.64], [5.76, 3.843, 24.22], [5.904, 2.722, 20.587], [7.511, 1.185, 23.115], [0.578, 1.479, 20.882], [7.517, 1.542, 21.087], [4.01, 2.549, 24.587], [0.633, 0.574, 18.863], [4.015, 6.43, 23.114], [9.262, 0.066, 22.826], [1.868, 7.15, 18.863], [4.009, 4.993, 24.646], [0.137, 9.318, 20.156], [2.255, 2.589, 22.635], [0.515, 4.989, 24.65], [9.257, 7.843, 22.635], [5.764, 0.066, 22.823], [7.438, 3.953, 20.252], [9.206, 1.595, 18.956], [6.714, 8.768, 14.765], [2.257, 2.955, 20.584], [7.485, 6.696, 20.98], [3.95, 5.91, 14.252], [5.764, 9.095, 24.212], [5.757, 2.593, 22.632], [5.229, 9.796, 15.556], [7.51, 4.994, 24.65], [9.134, 2.853, 20.545], [2.552, 4.781, 19.561], [0.505, 2.547, 24.591], [9.259, 3.844, 24.225], [5.66, 7.731, 20.52], [5.763, 5.314, 22.83], [4.191, 3.938, 20.853], [7.512, 6.433, 23.12], [4.092, 6.391, 20.807], [4.165, 9.094, 20.355], [2.265, 9.092, 24.213], [0.515, 6.427, 23.118], [9.49, 8.27, 17.156], [5.642, 1.789, 18.808], [2.271, 7.838, 22.628], [7.504, 2.551, 24.593], [4.019, 7.8, 24.586], [9.263, 5.317, 22.838], [2.028, 8.314, 20.328], [4.011, 1.18, 23.113], [0.673, 5.532, 19.126], [0.417, 6.782, 20.96], [0.394, 2.123, 17.276], [0.415, 3.999, 20.534], [0.52, 7.798, 24.585], [7.895, 9.385, 17.793], [2.263, 5.311, 22.828], [9.262, 9.096, 24.218], [4.07, 1.394, 20.985], [9.39, 6.98, 18.776], [0.513, 10.238, 24.643], [6.124, 2.299, 16.903], [3.993, 0.332, 19.183], [6.292, 7.734, 18.582], [2.26, 0.063, 22.824], [0.51, 1.179, 23.117], [2.261, 3.843, 24.22], [2.427, 1.765, 18.956], [5.764, 7.842, 22.628], [7.387, 9.112, 20.105], [7.167, 8.811, 18.74], [3.483, 0.036, 14.849], [7.844, 7.991, 14.674], [1.012, 5.089, 17.106], [8.638, 2.011, 14.039], [0.2, 4.596, 14.076], [0.905, 5.581, 14.774], [10.434, 3.415, 14.636], [6.312, 4.394, 16.947], [8.322, 7.422, 15.86], [1.407, 9.259, 13.916], [1.856, 3.221, 15.999], [8.535, 7.794, 13.54], [3.921, 5.091, 20.015], [9.398, 4.095, 18.456], [2.048, 9.037, 16.144], [7.476, 5.519, 18.602], [4.136, 3.245, 16.863], [0.829, 5.988, 16.09], [4.879, 5.102, 18.897], [8.038, 6.608, 11.723], [10.427, 4.895, 12.733], [4.755, 10.22, 17.438], [4.032, 6.659, 15.396], [4.042, 7.998, 15.482], [10.083, 9.008, 12.389]]}, "structure_after_r2SCAN": {"cell_angstrom": [10.5, 10.5, 30.0], "elements": "O O O O O O Si O O O O Si O Si O O O O O O Si Si O O O Si O O Si Si O O Si O O O Si Si O O O Si O Si O Si O O O O O Si Si Si O O Si Si O Si O Si O Si O O O Si O O O Si O O O Hf O O O Hf Hf Hf O O O Hf Hf O O O O O O O O O O O Hf O O Hf O Hf O Hf O O Hf Hf O O Hf O O Hf Hf Hf O O O O O Hf Hf Hf O O O O O O Hf O O O Hf Hf O O Hf Hf O O O B O B O Ca B O O O O O Ca O B O Ca Ca O B O Ca O O B O Ca", "tags": "100011010110110101000100011010111101001101001011100110001101101100100010121122221211212212122221111112212112212121122112222121111212211211122212111111111111111111111111111", "positions_angstrom": [[7.857, 1.846, 16.558], [0.661, 9.747, 8.326], [6.392, 0.08, 6.061], [7.056, 6.276, 7.951], [9.775, 0.792, 12.543], [6.64, 5.026, 10.09], [3.548, 4.322, 8.573], [1.857, 1.098, 13.028], [1.014, 5.761, 5.703], [2.46, 8.537, 10.198], [5.495, 0.808, 15.327], [2.032, 4.522, 6.002], [3.692, 7.008, 11.986], [6.563, 9.361, 10.109], [0.21, 8.219, 6.208], [8.371, 2.166, 9.612], [8.786, 9.761, 7.051], [4.064, 5.069, 9.901], [6.623, 9.384, 8.475], [3.448, 2.837, 9.22], [7.683, 5.137, 8.882], [3.693, 8.468, 11.264], [4.848, 4.446, 7.603], [6.923, 8.059, 6.125], [3.56, 4.6, 5.35], [10.384, 6.313, 9.722], [5.186, 4.801, 12.141], [0.083, 6.417, 8.114], [1.735, 9.851, 9.556], [8.781, 2.547, 8.075], [7.68, 8.46, 10.776], [2.561, 4.559, 12.231], [2.289, 10.077, 13.449], [3.498, 9.561, 12.465], [0.452, 0.403, 5.948], [0.864, 2.722, 11.271], [10.4, 6.648, 6.504], [6.131, 1.59, 6.628], [0.887, 5.117, 10.239], [3.906, 5.667, 16.535], [1.228, 3.154, 5.553], [1.087, 4.29, 11.597], [7.602, 1.926, 7.188], [0.953, 1.858, 6.514], [10.429, 7.569, 10.645], [5.069, 4.354, 5.997], [8.861, 5.692, 9.883], [5.099, 8.738, 10.54], [5.727, 2.742, 10.326], [2.431, 1.623, 7.123], [10.278, 2.245, 7.568], [0.655, 1.246, 11.901], [7.142, 1.943, 10.736], [3.51, 1.493, 8.316], [5.62, 2.829, 5.676], [5.017, 1.381, 7.782], [4.496, 4.369, 17.26], [5.326, 4.264, 10.622], [8.871, 6.285, 6.018], [3.789, 5.53, 12.613], [0.934, 0.118, 10.74], [7.275, 6.494, 6.359], [7.518, 2.541, 12.146], [9.141, 1.91, 17.545], [2.263, 4.556, 7.614], [8.531, 4.134, 7.943], [6.703, 0.386, 10.652], [10.399, 9.663, 6.88], [6.222, 5.468, 5.604], [3.064, 0.186, 9.125], [0.31, 6.466, 16.238], [7.186, 9.444, 6.94], [-0.064, 9.094, 17.145], [3.699, 9.409, 24.533], [1.982, 9.031, 18.894], [8.917, 7.252, 20.466], [8.935, 1.762, 22.532], [7.195, 6.968, 24.488], [7.201, 9.411, 24.536], [5.446, 3.01, 24.116], [5.638, 1.887, 20.493], [7.198, 0.351, 23.011], [0.27, 0.665, 20.764], [7.239, 0.711, 20.969], [3.696, 1.716, 24.483], [0.367, -0.207, 18.772], [3.701, 5.596, 23.01], [8.948, -0.768, 22.722], [1.579, 6.356, 18.803], [3.695, 4.159, 24.541], [-0.079, 8.515, 20.142], [1.941, 1.756, 22.53], [0.201, 4.156, 24.545], [8.943, 7.01, 22.53], [5.45, -0.767, 22.718], [7.158, 3.107, 20.131], [8.934, 0.829, 18.814], [6.347, 8.544, 14.68], [2.02, 2.15, 20.472], [7.196, 5.834, 20.846], [4.019, 5.533, 14.208], [5.45, 8.261, 24.108], [5.444, 1.759, 22.528], [4.751, 9.416, 15.441], [7.196, 4.16, 24.545], [8.878, 2.023, 20.443], [2.282, 3.991, 19.508], [0.191, 1.714, 24.486], [8.945, 3.01, 24.12], [5.329, 6.804, 20.388], [5.45, 4.48, 22.726], [3.991, 3.17, 20.67], [7.198, 5.599, 23.016], [3.635, 5.609, 20.848], [3.906, 8.243, 20.22], [1.952, 8.258, 24.108], [0.202, 5.593, 23.013], [9.303, 7.505, 17.155], [5.281, 1.134, 18.652], [1.957, 7.005, 22.524], [7.19, 1.717, 24.488], [3.705, 6.966, 24.481], [8.949, 4.483, 22.733], [1.786, 7.487, 20.271], [3.698, 0.347, 23.008], [0.385, 4.722, 19.086], [0.108, 5.973, 20.892], [0.076, 1.347, 17.072], [0.157, 3.17, 20.481], [0.206, 6.964, 24.48], [8.11, 8.527, 18.476], [1.95, 4.478, 22.723], [8.949, 8.262, 24.113], [3.762, 0.594, 20.867], [9.204, 6.108, 18.715], [0.199, 9.405, 24.539], [5.784, 1.897, 16.857], [3.708, -0.5, 19.087], [6.154, 7.11, 18.55], [1.946, -0.77, 22.719], [0.197, 0.346, 23.013], [1.947, 3.009, 24.116], [2.129, 0.991, 18.816], [5.451, 7.008, 22.524], [6.894, 8.327, 20.408], [6.98, 8.097, 19.045], [2.894, -0.28, 14.972], [7.538, 7.867, 14.584], [0.879, 4.308, 17.106], [8.414, 1.834, 13.935], [0.253, 4.169, 14.041], [1.283, 4.796, 14.83], [10.178, 3.076, 14.551], [6.064, 3.983, 16.944], [7.998, 7.299, 15.777], [1.061, 9.057, 13.541], [1.646, 2.434, 15.878], [8.261, 7.721, 13.464], [3.603, 4.378, 19.973], [9.175, 3.324, 18.392], [1.5, 8.338, 15.616], [7.311, 4.781, 18.661], [3.848, 2.933, 16.846], [0.818, 5.205, 16.101], [4.566, 4.748, 18.888], [7.699, 6.502, 11.707], [10.52, 4.692, 12.774], [4.542, 9.458, 17.372], [3.87, 6.299, 15.315], [3.637, 7.622, 15.273], [9.66, 9.016, 12.058]]}, "run_times": ["melt and quench of 2 cells with the learned potential PET-MAD, 64 runs (171 atoms): 2,069 to 6,524 s each on 4 vCPUs (AMD EPYC, Intel Xeon).", "r²SCAN relaxation, 128 runs (171 atoms): 123 to 849 s each on 16 vCPUs (AMD EPYC, Intel Xeon).", "HSE06 single point, 4 runs (171 atoms): 473 to 707 s each on 16 vCPUs (AMD EPYC)."]}